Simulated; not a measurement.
{"formula": "AgAuIn2O4", "space_group": "P-6m2", "property": "lattice thermal conductivity", "of": {"temperature_K": 600}, "method": {"name": "the phonons' Boltzmann equation with three-phonon, four-phonon and isotope scattering but none by electrons, and wave-like tunnelling between branches, on forces from r²SCAN", "program": "The DFT code, phono3py 4.13 and FourPhonon 1.3, with our own scripts for the force constants", "known_error": "In our test of r²SCAN near 300 K on 7 crystals with such strongly damped phonons, it was typically a factor of 1.4 from the measured value, and mostly too low. None of those was a metal or a magnet, or held hydrogen."}, "notes": ["Ag and Au are ordered here on sites with like surroundings, over which a real sample may mix them at random. The conductivity is the ordered model's. Scattering by disorder is left out, so the disordered alloy's may be several times lower, above all where it mixes unlike masses.", "The conductivity is a mean over directions, for the perfect lattice as it is at 0 K, whether or not that survives to this temperature.", "The force constants were fitted to the forces in 108 randomly displaced supercells, without the long-range forces of Born charges, which need a gap.", "In r²SCAN the crystal has no gap, or one of under 0.1 eV. Heat that electrons carry, which is most of a good metal's, is left out, and so is their scattering of phonons. In our test, InAs, InSb and black phosphorus, whose calculated gaps are under 0.1 eV, came within 13% of their measured conductivities. Cu, TiC and θ-TaN came within 15% of the lattice's part in published calculations that have that scattering, but W was 4 times as high. Al was about 2 to 3.5 times as high as published even without it. TiN, HfN, TaC and NbC, which were checked for their high values, were 4 to 9 times as high as published lattice parts.", "The strongest bonds set the cubic forces' share, which says little of a loosely held atom.", "The carriers' medians are weighted by the heat that each mode carries, and that of the free path needn't be the product of the other two. These medians follow whichever modes still carry the heat, so more scattering can raise them.", "Branches are counted from the lowest at each wavevector.", "The phonons' mesh has 1,445 wavevectors, and a listed mode's share of the heat is that of all its equivalent wavevectors together. The modes nearest Γ also stand for the longer waves that the mesh misses, so their shares, and those of the lowest frequencies, depend on the mesh. The four-phonon rates are sampled at random, so the lifetime and share of a mode that is scattered mostly that way can be far off.", "Tunnelling between branches is in the conductivity, and is left out of the shares of the heat and of the medians.", "An element's sites are numbered in the order in which the structure lists them.", "The heat capacity and the diffusivity too are the vibrations' alone.", "The supercells' electrons are smeared by 0.2 eV, which weakens any anomaly that comes from the Fermi surface.", "Wavevectors q are in the reciprocal axes of the conventional cell.", "The values leave out spin–orbit coupling.", "The remaining notes are on the crystal's structure and ground state.", "r²SCAN puts Cu's and Ag's filled d levels too high, so such a compound's gap is typically 0.8 to 1.5 eV too narrow, and can close."], "caution": "Some of these results are doubtful; see the notes after them.", "values": {"conductivity_W_per_m_K": 8.8, "conductivity_by_axis_W_per_m_K": {"a": 8.3, "b": 8.3, "c": 9.7}, "isotopically_pure_conductivity_W_per_m_K": 8.8, "conductivity_in_100_nm_grains_W_per_m_K": 5.5, "conductivity_by_axis_within_one_100_nm_grain_W_per_m_K": {"a": 5.5, "b": 5.5, "c": 5.6}, "frequency_below_which_heat_is_carried_in_100_nm_grains_cm-1": {"50%": 95, "90%": 205}, "percent_of_heat_by_the_lowest_three_branches_in_100_nm_grains": 25, "lattice_thermal_diffusivity_mm2_per_s": 3.3, "isochoric_heat_capacity_MJ_per_m3_K": 2.66, "heat_carriers": {"median_free_path_nm": 40, "median_speed_km_per_s": 2.6, "median_lifetime_ps": 13, "percent_of_heat_capacity_that_carries_half_the_heat": 1.2}, "frequency_below_which_heat_is_carried_cm-1": {"50%": 50, "90%": 172}, "percent_of_heat_by_frequency_cm-1": {"0 to 25": 12, "25 to 50": 38, "50 to 75": 6, "75 to 100": 12, "100 to 125": 10, "125 to 150": 8, "150 to 175": 5, "175 to 200": 3, "200 to 225": 2, "over 225": 5}, "percent_of_heat_by_branch": {"1": 22, "2": 16, "3": 5, "4": 6, "5": 10, "6": 7, "7 to 24": 34}, "modes_that_carry_the_most_heat": [{"branch": 2, "at": "q = (1/17, 0, 1/5)", "equivalent_wavevectors": 12, "frequency_cm-1": 25, "speed_km_per_s": 2.8, "lifetime_ps": 100, "percent_of_heat": 4.1}, {"branch": 2, "at": "q = (1/17, 1/17, 1/5)", "equivalent_wavevectors": 12, "frequency_cm-1": 30, "speed_km_per_s": 3.6, "lifetime_ps": 70, "percent_of_heat": 3.9}, {"branch": 4, "at": "q = (1/17, 0, 1/5)", "equivalent_wavevectors": 12, "frequency_cm-1": 38, "speed_km_per_s": 4.1, "lifetime_ps": 37, "percent_of_heat": 3.4}, {"branch": 1, "at": "q = (2/17, 0, 1/5)", "equivalent_wavevectors": 12, "frequency_cm-1": 32, "speed_km_per_s": 3.5, "lifetime_ps": 57, "percent_of_heat": 2.9}, {"branch": 1, "at": "q = (2/17, 1/17, 1/5)", "equivalent_wavevectors": 24, "frequency_cm-1": 36, "speed_km_per_s": 2.9, "lifetime_ps": 41, "percent_of_heat": 2.8}, {"branch": 2, "at": "q = (1/17, 0, 2/5)", "equivalent_wavevectors": 12, "frequency_cm-1": 31, "speed_km_per_s": 3.2, "lifetime_ps": 59, "percent_of_heat": 2.6}, {"branch": 1, "at": "q = (1/17, 0, 1/5)", "equivalent_wavevectors": 12, "frequency_cm-1": 18, "speed_km_per_s": 2.3, "lifetime_ps": 93, "percent_of_heat": 2.6}, {"branch": 1, "at": "q = (1/17, 0, 0)", "equivalent_wavevectors": 6, "frequency_cm-1": 6, "speed_km_per_s": 1.6, "lifetime_ps": 290, "percent_of_heat": 2.5}], "heat_capacity_weighted_anharmonic_linewidth_percent_of_frequency": 4.5, "that_linewidth_without_four_phonon_scattering_percent": 2.1, "cubic_forces_at_classical_thermal_displacements_percent_of_harmonic": 26, "four_phonon_percent_of_heat_carrying_phonons_scattering": 20, "tunnelling_percent_of_conductivity": 3}, "structure": {"cell": {"a": 3.301, "c": 12.506}, "sites": [["Ag", "1a", 0, 0, 0], ["Au", "1d", "1/3", "2/3", 0.5], ["In", "2i", "2/3", "1/3", 0.2519], ["O", "2g", 0, 0, 0.1667], ["O", "2h", "1/3", "2/3", 0.336]], "relaxed_in": "r²SCAN", "starting_structure": "a calculated one from the Open Quantum Materials Database"}, "ground_state": {"method": "r²SCAN", "program": "dft", "energy_above_hull_meV_per_atom": 19, "magnetic_order": "none"}, "notes_on_the_results": {"notes": ["The conductivity would be 41% higher without four-phonon scattering, and 1% lower in the relaxation-time approximation. The rise without four-phonon scattering is more than those collisions' share suggests, partly since it rests on modes with little other scattering, which are sampled coarsely.", "Our own correction for the longest sound waves, which phono3py's mesh samples poorly, gives 9% of the conductivity.", "The grains' walls are taken to scatter every phonon. The conductivity in grains includes 0.24 W/(m K) of tunnelling, which was calculated again with the walls' scattering added to the modes' widths. The values by axis within one grain include tunnelling.", "By the fitted force constants, the lowest optical mode at Γ is 33 cm⁻¹, moving the atoms mostly perpendicular to c, with 79% of its kinetic energy on In and 21% on O (11% on O1 and 10% on O2); and the lowest mode of the waves that double the cell, at A, is 12 cm⁻¹, moving the atoms mostly perpendicular to c, with 44% of its kinetic energy on In, 43% on Au and 12% on O. Under 40 cm⁻¹ the fit can be off by tens of cm⁻¹, and can hide a weak instability. A mode can be low because its atoms are heavy, so these shares needn't show which atom is held most loosely.", "At 600 K its phonons are strongly damped. Heat then also shifts their frequencies, which is left out, and can change the value by a third or more.", "A separate calculation of its harmonic spectrum, by frozen waves, found no imaginary mode at its own wavevectors.", "The remaining notes are on the crystal's structure and ground state.", "Spin–orbit coupling takes the ground state's density of states at the Fermi level from 0.02 to 0.11 per eV per atom."]}, "run_times": {"this_property": ["Drawing of randomly displaced supercells: 1 s on 4 vCPUs (AMD EPYC).", "r²SCAN single point, 112 runs: from 8 s (24 atoms, 50 k-points) to 33 s (40 atoms, 72 k-points) on 16 vCPUs, summing to 31 min.", "phono3py and FourPhonon, phonon Boltzmann transport with three-phonon scattering and randomly sampled four-phonon processes, after a fit of force constants to given forces (8 atoms, 1,445 three-phonon q-points): 3.9 min on 16 vCPUs (Intel Xeon).", "Together these used 9.2 vCPU-hours."]}}